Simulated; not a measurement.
{"formula": "SrZn(CO3)2", "space_group": "R-3", "property": "effective masses", "method": {"name": "r²SCAN without spin–orbit coupling or phonons, as the bare bands' conductivity masses, averaged over each edge's carriers at 300 K", "program": "The DFT code and BoltzTraP2 26.3.1", "known_error": "We have no test on bands as narrow as its holes', whose masses depend strongly on the functional, and whose real carriers often hop as small polarons, while in our tests the electrons' masses of 12 semiconductors were 8% off HSE06's."}, "notes": ["A carrier's mass is the harmonic mean over directions.", "The distance to the next band is the least at one k-point, among the states within 0.1 eV of the edge.", "Coordinates of k are in the reciprocal axes of the conventional cell.", "The remaining notes are on the crystal's structure and ground state.", "The gap in r²SCAN is typically 20 to 30% too narrow, by our tests."], "values": {"electron_mass_mₑ": 0.95, "electron_masses_by_direction_mₑ": {"in the ab plane": 0.76, "along c": 1.9}, "electron_density_of_states_mass_mₑ": 1.0, "effective_density_of_conduction_states_at_300_K_per_cm3": 2.6e+19, "conduction_bottom_at": "zone-boundary point k = (0, 0, 1.5)", "distance_to_the_next_conduction_band_eV": 0.78, "hole_mass_mₑ": 3.4, "hole_masses_by_direction_mₑ": {"in the ab plane": 2.8, "along c": 6.7}, "hole_density_of_states_mass_mₑ": 7.5, "effective_density_of_valence_states_at_300_K_per_cm3": 5.2e+20, "valence_top_at": "zone-boundary point k = (0.5, 0, 0.5)", "distance_to_the_next_valence_band_eV": 0.17}, "structure": {"cell": {"a": 4.907, "c": 16.633}, "sites": [["Sr", "3a", 0, 0, 0], ["Zn", "3b", 0, 0, 0.5], ["C", "6c", 0, 0, 0.239], ["O", "18f", 0.0503, 0.2836, 0.241]], "relaxed_in": "r²SCAN", "starting_structure": "a calculated one, made by putting other elements into a structure from the Materials Project or the Crystallography Open Database and relaxing it with the learned potential PET-OMat"}, "ground_state": {"method": "r²SCAN", "program": "dft", "energy_above_hull_meV_per_atom": 23, "magnetic_order": "none"}, "run_times": {"this_property": ["r²SCAN single point with band energies (10 atoms, 81 k-points, bands at 114 k-points): 11 s on 4 vCPUs (AMD EPYC).", "r²SCAN single point with band energies, 4 runs (10 atoms, 81 k-points): from 7 s (bands at 320 k-points) to 10 s (bands at 290 k-points) on 16 vCPUs (AMD EPYC), summing to 34 s.", "BoltzTraP2, band interpolation and Boltzmann transport (10 atoms, 3 bands, 578 irreducible k-points): 9 s on 4 vCPUs (AMD EPYC).", "Together these used 10 vCPU-minutes."]}}